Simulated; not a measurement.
{"formula": "Ba2MgAg4In3", "space_group": "P-4m2", "property": "plasma frequency and Fermi velocity", "method": {"name": "r²SCAN", "program": "The DFT code and BoltzTraP2 26.3.1", "known_error": "In our tests on 28 metals, its plasma frequencies missed the measured ones by 13% in the median and were mostly too high, most of all in the magnets Fe and FeSn, at 1.7 and 2.6 times the measured."}, "notes": ["BoltzTraP2 interpolated the bands from 3230 irreducible k-points. The sums over the Fermi surface are at 300 K, without spin–orbit coupling. The plasma frequency is Drude's, unscreened. All electrons are taken to have one mean free path λ, which isn't calculated. Correlations that make electrons heavier are left out."], "structure": {"cell": {"a": 4.891, "c": 11.252}, "sites": [["Ba", "2g", 0, 0.5, 0.2573], ["Mg", "1a", 0, 0, 0], ["Ag", "1c", 0.5, 0.5, 0.5], ["Ag", "1d", 0, 0, 0.5], ["Ag", "2g", 0, 0.5, 0.8726], ["In", "1b", 0.5, 0.5, 0], ["In", "2g", 0, 0.5, 0.6226]], "relaxed_in": "r²SCAN", "starting_structure": "a calculated one from the Alexandria database"}, "values": {"plasma_frequency_eV": 4.03, "rms_fermi_velocity_1e5_m_per_s": 4.86, "resistivity_times_mean_free_path_1e-16_ohm_m2": 15.9, "lowest_plasma_frequency_eV": 3.73, "highest_plasma_frequency_eV": 4.17, "resistivity_times_mean_free_path_along_best_axis_1e-16_ohm_m2": 14.1, "resistivity_times_mean_free_path_along_worst_axis_1e-16_ohm_m2": 21.7}, "ground_state": {"method": "r²SCAN", "program": "dft", "energy_above_hull_meV_per_atom": 68, "magnetic_order": "none"}, "notes_on_the_results": {"notes": ["The plasma frequency is 4.17 eV in the ab plane and 3.73 along c, with a root mean square of 4.03. On their own k-mesh, these sums have 0.71 states per eV and atom at the Fermi level.", "The resistivity times λ is 14.1 × 10⁻¹⁶ Ω m² in the ab plane and 21.7 along c, with a harmonic mean of 15.9."]}, "run_times": {"this_property": ["r²SCAN single point with band energies (10 atoms, 192 k-points, bands at 40 k-points): 31 s on 4 vCPUs (AMD EPYC).", "r²SCAN single point with band energies, 13 runs (10 atoms, 192 k-points): from 12 s (bands at 207 k-points) to 1.8 min (bands at 1,076 k-points) on 16 vCPUs, summing to 9.0 min.", "BoltzTraP2, band interpolation and Boltzmann transport, 5 runs (10 atoms, 10 bands): from 6 s (40 irreducible k-points) to 19 s (1,260 irreducible k-points) on 4 vCPUs (AMD EPYC), summing to 47 s.", "BoltzTraP2, band interpolation and Boltzmann transport (10 atoms, 10 bands, 3,230 irreducible k-points): 61 s on 32 vCPUs (AMD EPYC).", "Together these used 3.0 vCPU-hours."]}}